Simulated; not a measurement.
{"formula": "Sc6Bi5Te", "space_group": "C2/m", "property": "surface energy and work function", "of": {"face": "(0 1 0)", "terminations": ["Sc2Bi2, with Sc2Bi2 at 2.10 Å beneath it as cut", "Sc2BiTe, with Sc2Bi2 at 2.11 Å beneath it as cut"]}, "method": {"name": "r²SCAN+rVV10 on a slab", "program": "dft", "known_error": "In our r²SCAN tests, work functions were 0.2 eV too low on average and up to 0.7 (37 faces of 16 crystals), and five elements' mean surface energies within 21% of measurement; compounds' are untested."}, "notes": ["The surface stress is rough: in our test on one face of a metal, it went from 0.8 to 1.9 N/m with the mesh and the thickness.", "The cut breaks 11.9 Sc–Bi (2.98 Å) and 4.0 Sc–Te (3.00 Å) bonds per nm², for the two new faces together.", "The slab's two sides differ, so its energy and stress are their means, and any pair of numbers is in the order of the terminations.", "The slab is bare and stoichiometric. A learned potential (PET-OMat) chose its cut and starting positions, from which r²SCAN+rVV10 relaxed it, with its middle held. A reconstruction may have been missed, and no other thickness was tried.", "The values leave out spin–orbit coupling."], "structure": {"cell": {"a": 7.298, "b": 12.656, "c": 7.299, "beta": 109.45}, "sites": [["Sc", "4i", 0.2486, 0, 0.7513], ["Sc", "8j", 0.2488, 0.1675, 0.249], ["Bi", "2a", 0, 0, 0], ["Bi", "4g", 0, 0.3338, 0], ["Bi", "4h", 0, 0.1667, 0.5], ["Te", "2d", 0, 0.5, 0.5]], "relaxed_in": "r²SCAN+rVV10", "starting_structure": "a calculated one from the Alexandria database", "slab": {"atoms": 24, "thickness_A": 12.7, "surface_cell": {"a": 7.3, "b": 7.3, "gamma": 70.6}}}, "values": {"mean_surface_energy_J_per_m2": 1.11, "work_function_eV": [3.97, 3.59], "mean_tensile_surface_stress_averaged_over_directions_N_per_m": 1.1, "outer_atoms_move_out_from_slab_middle_A": [{"Bi": 0.23, "Sc": -0.2}, {"Sc": -0.24, "Bi": 0.24, "Te": 0.08}]}, "ground_state": {"method": "r²SCAN+rVV10", "program": "dft", "energy_above_hull_meV_per_atom": 5, "magnetic_order": "none"}, "notes_on_the_results": {"notes": ["Another cut of this face gives 1.18 J/m²."]}, "run_times": {"this_property": ["The learned potential PET-OMat, first guess at the structure, which DFT may not use (12 atoms): 7 s on 4 vCPUs (AMD EPYC).", "The learned potential PET-OMat, screening and relaxations of candidate slabs, 3 runs (at most 112 atoms): from 34 s (1 face) to 3.1 min (17 faces) on 16 vCPUs (AMD EPYC), summing to 4.4 min.", "r²SCAN+rVV10 relaxation in a fixed cell, 4 runs (cell with vacuum): from 32 s (24 atoms, 25 k-points, 4 steps) to 81 s (48 atoms, 16 k-points, 4 steps) on 16 vCPUs (AMD EPYC), summing to 3.5 min.", "r²SCAN+rVV10 single point, 7 runs: from 47 s (24 atoms, 64 k-points, cell with vacuum) to 1.8 min (48 atoms, 30 k-points, cell with vacuum) on 16 vCPUs (AMD EPYC), summing to 7.8 min.", "Together these used 4.2 vCPU-hours.", "These runs were for 4 cuts of its faces together."]}}